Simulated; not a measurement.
{"formula": "Ba2Bi2O5", "space_group": "P2_1/c", "property": "electric field gradients and quadrupole couplings", "method": {"name": "r²SCAN", "program": "dft", "known_error": "In our tests on 74 crystals, 83 quadrupole couplings of various elements lay typically 10% from the measured ones, and within 25% four times in five, though small ones can be far off."}, "notes": ["The gradients are for atoms at rest. Vzz is the tensor's principal value of largest size. A coupling is the size of eQVzz/h, for the isotope's tabulated quadrupole moment Q (Stone, IAEA, INDC(NDS)-0833, 2021, and for Bi arXiv:2503.19488). A site's number counts its element's sites in the structure's order. The gradients are calculated with harder PAW data than usual, which can change the gradients at elements other than Bi by about a tenth.", "Spin–orbit coupling is left out, which can move the gradients at and beside Bi. In our tests it moved some heavy elements' by next to nothing, and Bi's in Bi₂Se₃ by over half.", "The remaining notes are on the crystal's structure and ground state.", "With spin–orbit coupling a gap in r²SCAN is usually too narrow, so it needn't be nearer the real one than the gap without."], "caution": "Some of these results are doubtful; see the notes after them.", "structure": {"cell": {"a": 7.415, "b": 7.545, "c": 6.166, "beta": 100.36}, "sites": [["Ba", "4e", 0.3662, 0.0758, 0.2245], ["Bi", "4e", 0.1295, 0.6199, 0.2298], ["O", "2a", 0, 0, 0], ["O", "4e", 0.3091, 0.7316, 0.961], ["O", "4e", 0.3139, 0.0875, 0.7569]], "relaxed_in": "r²SCAN", "starting_structure": "a calculated one from the Materials Project"}, "values": {"sites": {"Ba": {"Vzz_1e21_V_per_m2": -12.7, "asymmetry": 0.8, "isotope": "137Ba", "quadrupole_coupling_size_MHz": 72.6, "highest_NQR_line_MHz": 40.0}, "Bi": {"Vzz_1e21_V_per_m2": -64.1, "asymmetry": 0.58, "Vzz_axis": "at 43° to its shortest bond (to O)", "isotope": "209Bi", "quadrupole_coupling_size_MHz": 654, "highest_NQR_line_MHz": 106}, "O1": {"Vzz_1e21_V_per_m2": 7.14, "asymmetry": 0.28, "isotope": "17O", "quadrupole_coupling_size_MHz": 4.42, "highest_NQR_line_MHz": 1.31}, "O2": {"Vzz_1e21_V_per_m2": 7.32, "asymmetry": 0.46, "isotope": "17O", "quadrupole_coupling_size_MHz": 4.53, "highest_NQR_line_MHz": 1.31}, "O3": {"Vzz_1e21_V_per_m2": 7.15, "asymmetry": 0.3, "isotope": "17O", "quadrupole_coupling_size_MHz": 4.43, "highest_NQR_line_MHz": 1.3}}}, "ground_state": {"method": "r²SCAN", "program": "dft", "energy_above_hull_meV_per_atom": 0, "magnetic_order": "none"}, "notes_on_the_results": {"notes": ["By Löwdin's projections, Bi's p orbital along the axis of Vzz holds 0.77 electrons, and the two across it 0.57 each on average. These counts move charge from anions to cations, so they compare only between sites with like neighbours, and to about 0.03 electron. They can explain a change of tens of percent in a gradient, but no smaller one.", "Where the asymmetry is near 1, Vzz's sign and axis say little.", "The remaining notes are on the crystal's structure and ground state.", "Without spin–orbit coupling, a wide gap in r²SCAN of an oxide of Bi is typically within about 10% of the measured edge of absorption."]}, "run_times": {"this_property": ["r²SCAN single point with electric field gradients (18 atoms, 120 k-points, 800 eV cutoff): 36 s on 16 vCPUs (AMD EPYC).", "r²SCAN single point (18 atoms, 120 k-points): 10 s on 16 vCPUs (Intel Xeon).", "Together these used 12 vCPU-minutes."]}}